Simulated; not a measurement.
{"material": "amorphous Zr₀.₇Tb₀.₃O₁.₁₃N₀.₄₈ on GaN", "family": "amorphous insulators on GaN and silicon carbide", "design": {"channel": "GaN", "host": "Zr", "guest": "Tb", "share": 0.3, "nitrogen": 0.3}, "what": "one periodic stack of amorphous Zr₀.₇Tb₀.₃O₁.₁₃N₀.₄₈ and GaN(0001), with two interfaces", "formula": "Ga120Tb12Zr28H18N142O50", "method": "Quenched from the melt with the learned potential PET-MAD, and partly relaxed in r²SCAN (our DFT code) with the channel's inner planes held. The barriers use this stack's line-up, HSE06 edges for the channel, and dielectric-dependent PBE0 edges for the vibrating glass. The channel is two mirrored halves, whose backs are capped with hydrogen and face each other across a gap.", "check_against_measurements": {"summary": "Barriers for holes were compared with 18 photoemission values from three groups, mostly of simple oxides on GaN. A change of insulator within one group's values was 0.63 eV off, against 1.03 eV for predicting no change, but among the metal oxides alone it was hardly better than predicting no change. Barriers for electrons failed the same check (1.6 eV off, no better than no change), and oxynitrides, the interface's own dipole and the other properties are unchecked.", "properties": {"barrier for holes": {"bar": "missed, with an error in a change of 0.63 eV, where 0.5 was allowed and predicting no change gives 1.03", "least_change_taken_as_resolved": "0.65 eV"}}, "failed": {"barrier for electrons": "an error in a change of 1.63 eV, against a bar of 0.50 and 1.60 for predicting no change"}}, "known_limit": "Against 12 measured cases on GaN and SiC, ten of this method's conduction edges were within about 0.8 eV, as often high as low. MgO's was about 3 eV too low, and that of an oxide of Al and Ti 1.5 eV too high. So a change in the barrier for electrons between insulators was no better than predicting none. Where our DFT code holds a lanthanide's 4f shell in the core, it uses pslibrary's PAW files with an added f projector. That projector was set by agreement with VASP, so a repeat in VASP isn't wholly independent.", "caveats": ["The learned potential treated Tb as Y. DFT has Tb with its 4f shell in the core, so the edges leave out any 4f levels.", "By our own rule, a cell is partly crystallised if its cations' strongest Bragg peak is over half a perfect crystal's. Glassy ones have 0.15 to 0.4 of it, and some lie between.", "The hybrid's gaps of these glasses can miss those of real films by about 2 eV either way. Silica's is 9.9 eV against a measured 8.9 (Afanas'ev and Stesmans, 2000), and MgO's barriers on GaN are 2.3 eV for holes and 0.1 for electrons, against a measured 1.2 and 2.8 (Supardan and colleagues, 2019)."], "against_photoemission": "This very pair wasn't compared. In the check's ZrO₂ on GaN, the insulator's conduction edge over the channel's valence edge is 0.32 eV below one group's measured value, and the barrier for holes is 0.75 eV above one group's measured value. Nitrogen moves the valence edge, and this design may miss by another amount.", "quench_ps": 13.8, "partly_crystallised": false, "strongest_bragg_peak_of_the_cations": 0.235, "barriers_ev": {"electrons": 1.134, "holes": -0.261}, "r2scan_gap_at_one_k_point_ev": 1.628, "largest_force_left_ev_angstrom": 0.895, "structure_from_learned_potential": {"lattice_angstrom": [[9.567, 5.524, 0.0], [-9.567, 5.524, 0.0], [0.0, 0.0, 45.174]], "sites_fractional": [["Ga", 0.9988, 0.4978, 0.6218], ["Ga", 0.1584, 0.8292, 0.6236], ["Ga", 0.994, 0.9944, 0.6227], ["Ga", 0.1644, 0.3316, 0.6224], ["Ga", 0.3282, 0.6692, 0.6209], ["Ga", 0.3282, 0.1644, 0.6213], ["Ga", 0.4998, 0.4967, 0.6203], ["Ga", 0.6667, 0.8321, 0.6129], ["Ga", 0.5024, 0.0005, 0.6208], ["Ga", 0.6621, 0.325, 0.6213], ["Ga", 0.8305, 0.6598, 0.621], ["Ga", 0.837, 0.1663, 0.6214], ["N", 0.1626, 0.6668, 0.6075], ["N", 0.3296, 0.9944, 0.6082], ["N", 0.16, 0.1638, 0.6074], ["N", 0.3316, 0.5013, 0.6079], ["N", 0.4977, 0.8308, 0.6067], ["N", 0.4979, 0.3299, 0.6061], ["N", 0.6666, 0.6643, 0.6064], ["N", 0.8327, 0.9982, 0.6056], ["N", 0.6682, 0.1636, 0.6063], ["N", 0.83, 0.4937, 0.607], ["N", 0.9958, 0.8286, 0.6072], ["N", 0.0022, 0.335, 0.6072], ["Ga", 0.1654, 0.667, 0.564], ["Ga", 0.3321, 0.999, 0.5644], ["Ga", 0.1659, 0.1666, 0.5641], ["Ga", 0.3325, 0.4996, 0.5641], ["Ga", 0.498, 0.8332, 0.5626], ["Ga", 0.4999, 0.3322, 0.5634], ["Ga", 0.6671, 0.6646, 0.5625], ["Ga", 0.8357, 0.002, 0.5626], ["Ga", 0.6673, 0.1667, 0.5635], ["Ga", 0.833, 0.4987, 0.5639], ["Ga", 0.0001, 0.8331, 0.5641], ["Ga", 0.0009, 0.3341, 0.564], ["N", 0.0, 0.5, 0.5494], ["N", 0.1667, 0.8333, 0.5494], ["N", 0.0, 0.0, 0.5494], ["N", 0.1667, 0.3333, 0.5494], ["N", 0.3333, 0.6667, 0.5494], ["N", 0.3333, 0.1667, 0.5494], ["N", 0.5, 0.5, 0.5494], ["N", 0.6667, 0.8333, 0.5494], ["N", 0.5, 0.0, 0.5494], ["N", 0.6667, 0.3333, 0.5494], ["N", 0.8333, 0.6667, 0.5494], ["N", 0.8333, 0.1667, 0.5494], ["Ga", 0.0, 0.5, 0.5061], ["Ga", 0.1667, 0.8333, 0.5061], ["Ga", 0.0, 0.0, 0.5061], ["Ga", 0.1667, 0.3333, 0.5061], ["Ga", 0.3333, 0.6667, 0.5061], ["Ga", 0.3333, 0.1667, 0.5061], ["Ga", 0.5, 0.5, 0.5061], ["Ga", 0.6667, 0.8333, 0.5061], ["Ga", 0.5, 0.0, 0.5061], ["Ga", 0.6667, 0.3333, 0.5061], ["Ga", 0.8333, 0.6667, 0.5061], ["Ga", 0.8333, 0.1667, 0.5061], ["N", 0.1667, 0.6667, 0.4919], ["N", 0.3333, 1.0, 0.4919], ["N", 0.1667, 0.1667, 0.4919], ["N", 0.3333, 0.5, 0.4919], ["N", 0.5, 0.8333, 0.4919], ["N", 0.5, 0.3333, 0.4919], ["N", 0.6667, 0.6667, 0.4919], ["N", 0.8333, 1.0, 0.4919], ["N", 0.6667, 0.1667, 0.4919], ["N", 0.8333, 0.5, 0.4919], ["N", 0.0, 0.8333, 0.4919], ["N", 1.0, 0.3333, 0.4919], ["Ga", 0.1667, 0.6667, 0.4486], ["Ga", 0.3333, 1.0, 0.4486], ["Ga", 0.1667, 0.1667, 0.4486], ["Ga", 0.3333, 0.5, 0.4486], ["Ga", 0.5, 0.8333, 0.4486], ["Ga", 0.5, 0.3333, 0.4486], ["Ga", 0.6667, 0.6667, 0.4486], ["Ga", 0.8333, 1.0, 0.4486], ["Ga", 0.6667, 0.1667, 0.4486], ["Ga", 0.8333, 0.5, 0.4486], ["Ga", 0.0, 0.8333, 0.4486], ["Ga", 1.0, 0.3333, 0.4486], ["N", 0.0, 0.5, 0.4345], ["N", 0.1667, 0.8333, 0.4345], ["N", 0.0, 0.0, 0.4345], ["N", 0.1667, 0.3333, 0.4345], ["N", 0.3333, 0.6667, 0.4345], ["N", 0.3333, 0.1667, 0.4345], ["N", 0.5, 0.5, 0.4345], ["N", 0.6667, 0.8333, 0.4345], ["N", 0.5, 0.0, 0.4345], ["N", 0.6667, 0.3333, 0.4345], ["N", 0.8333, 0.6667, 0.4345], ["N", 0.8333, 0.1667, 0.4345], ["Ga", 0.0, 0.5, 0.3911], ["Ga", 0.1667, 0.8333, 0.3911], ["Ga", 0.0, 0.0, 0.3911], ["Ga", 0.1667, 0.3333, 0.3911], ["Ga", 0.3333, 0.6667, 0.3911], ["Ga", 0.3333, 0.1667, 0.3911], ["Ga", 0.5, 0.5, 0.3911], ["Ga", 0.6667, 0.8333, 0.3911], ["Ga", 0.5, 0.0, 0.3911], ["Ga", 0.6667, 0.3333, 0.3911], ["Ga", 0.8333, 0.6667, 0.3911], ["Ga", 0.8333, 0.1667, 0.3911], ["N", 0.1667, 0.6667, 0.377], ["N", 0.3333, 1.0, 0.377], ["N", 0.1667, 0.1667, 0.377], ["N", 0.3333, 0.5, 0.377], ["N", 0.5, 0.8333, 0.377], ["N", 0.5, 0.3333, 0.377], ["N", 0.6667, 0.6667, 0.377], ["N", 0.8333, 1.0, 0.377], ["N", 0.6667, 0.1667, 0.377], ["N", 0.8333, 0.5, 0.377], ["N", 0.0, 0.8333, 0.377], ["N", 1.0, 0.3333, 0.377], ["H", 0.3333, 1.0, 0.3544], ["H", 0.1667, 0.1667, 0.3544], ["H", 0.3333, 0.5, 0.3544], ["H", 0.5, 0.8333, 0.3544], ["H", 0.6667, 0.6667, 0.3544], ["H", 0.6667, 0.1667, 0.3544], ["H", 0.8333, 0.5, 0.3544], ["H", 0.0, 0.8333, 0.3544], ["H", 1.0, 0.3333, 0.3544], ["Ga", 0.0062, 0.503, 0.0088], ["Ga", 0.1739, 0.839, 0.9984], ["Ga", 0.0034, 0.9989, 0.9999], ["Ga", 0.1747, 0.3421, 0.0037], ["Ga", 0.3414, 0.6716, 0.0029], ["Ga", 0.3383, 0.168, 0.0079], ["Ga", 0.5045, 0.5058, 0.998], ["Ga", 0.6741, 0.8355, 0.9966], ["Ga", 0.5124, 0.0034, 0.9968], ["Ga", 0.6717, 0.3323, 0.9988], ["Ga", 0.8448, 0.6697, 0.9965], ["Ga", 0.8428, 0.1686, 0.9972], ["N", 0.1714, 0.6725, 0.0152], ["N", 0.3431, 0.0025, 0.0141], ["N", 0.1703, 0.169, 0.0145], ["N", 0.3411, 0.505, 0.0163], ["N", 0.5094, 0.8388, 0.0141], ["N", 0.5067, 0.3372, 0.0132], ["N", 0.6768, 0.6686, 0.0125], ["N", 0.8398, 0.0021, 0.0138], ["N", 0.6756, 0.1696, 0.013], ["N", 0.836, 0.5005, 0.0136], ["N", 0.0063, 0.8348, 0.0137], ["N", 0.0033, 0.3345, 0.0156], ["Ga", 0.1691, 0.6694, 0.0588], ["Ga", 0.335, 0.9981, 0.0579], ["Ga", 0.1651, 0.1658, 0.0586], ["Ga", 0.3354, 0.5013, 0.0585], ["Ga", 0.5031, 0.8354, 0.057], ["Ga", 0.5029, 0.3365, 0.0578], ["Ga", 0.6685, 0.6682, 0.056], ["Ga", 0.8332, 0.9995, 0.0567], ["Ga", 0.6678, 0.1664, 0.0565], ["Ga", 0.8315, 0.5007, 0.058], ["Ga", 0.0001, 0.8329, 0.0569], ["Ga", 0.9988, 0.3309, 0.0589], ["N", 0.0, 0.5, 0.0717], ["N", 0.1667, 0.8333, 0.0717], ["N", 0.0, 0.0, 0.0717], ["N", 0.1667, 0.3333, 0.0717], ["N", 0.3333, 0.6667, 0.0717], ["N", 0.3333, 0.1667, 0.0717], ["N", 0.5, 0.5, 0.0717], ["N", 0.6667, 0.8333, 0.0717], ["N", 0.5, 0.0, 0.0717], ["N", 0.6667, 0.3333, 0.0717], ["N", 0.8333, 0.6667, 0.0717], ["N", 0.8333, 0.1667, 0.0717], ["Ga", 0.0, 0.5, 0.115], ["Ga", 0.1667, 0.8333, 0.115], ["Ga", 0.0, 0.0, 0.115], ["Ga", 0.1667, 0.3333, 0.115], ["Ga", 0.3333, 0.6667, 0.115], ["Ga", 0.3333, 0.1667, 0.115], ["Ga", 0.5, 0.5, 0.115], ["Ga", 0.6667, 0.8333, 0.115], ["Ga", 0.5, 0.0, 0.115], ["Ga", 0.6667, 0.3333, 0.115], ["Ga", 0.8333, 0.6667, 0.115], ["Ga", 0.8333, 0.1667, 0.115], ["N", 0.1667, 0.6667, 0.1292], ["N", 0.3333, 1.0, 0.1292], ["N", 0.1667, 0.1667, 0.1292], ["N", 0.3333, 0.5, 0.1292], ["N", 0.5, 0.8333, 0.1292], ["N", 0.5, 0.3333, 0.1292], ["N", 0.6667, 0.6667, 0.1292], ["N", 0.8333, 1.0, 0.1292], ["N", 0.6667, 0.1667, 0.1292], ["N", 0.8333, 0.5, 0.1292], ["N", 0.0, 0.8333, 0.1292], ["N", 1.0, 0.3333, 0.1292], ["Ga", 0.1667, 0.6667, 0.1725], ["Ga", 0.3333, 1.0, 0.1725], ["Ga", 0.1667, 0.1667, 0.1725], ["Ga", 0.3333, 0.5, 0.1725], ["Ga", 0.5, 0.8333, 0.1725], ["Ga", 0.5, 0.3333, 0.1725], ["Ga", 0.6667, 0.6667, 0.1725], ["Ga", 0.8333, 1.0, 0.1725], ["Ga", 0.6667, 0.1667, 0.1725], ["Ga", 0.8333, 0.5, 0.1725], ["Ga", 0.0, 0.8333, 0.1725], ["Ga", 1.0, 0.3333, 0.1725], ["N", 0.0, 0.5, 0.1866], ["N", 0.1667, 0.8333, 0.1866], ["N", 0.0, 0.0, 0.1866], ["N", 0.1667, 0.3333, 0.1866], ["N", 0.3333, 0.6667, 0.1866], ["N", 0.3333, 0.1667, 0.1866], ["N", 0.5, 0.5, 0.1866], ["N", 0.6667, 0.8333, 0.1866], ["N", 0.5, 0.0, 0.1866], ["N", 0.6667, 0.3333, 0.1866], ["N", 0.8333, 0.6667, 0.1866], ["N", 0.8333, 0.1667, 0.1866], ["Ga", 0.0, 0.5, 0.23], ["Ga", 0.1667, 0.8333, 0.23], ["Ga", 0.0, 0.0, 0.23], ["Ga", 0.1667, 0.3333, 0.23], ["Ga", 0.3333, 0.6667, 0.23], ["Ga", 0.3333, 0.1667, 0.23], ["Ga", 0.5, 0.5, 0.23], ["Ga", 0.6667, 0.8333, 0.23], ["Ga", 0.5, 0.0, 0.23], ["Ga", 0.6667, 0.3333, 0.23], ["Ga", 0.8333, 0.6667, 0.23], ["Ga", 0.8333, 0.1667, 0.23], ["N", 0.1667, 0.6667, 0.2441], ["N", 0.3333, 1.0, 0.2441], ["N", 0.1667, 0.1667, 0.2441], ["N", 0.3333, 0.5, 0.2441], ["N", 0.5, 0.8333, 0.2441], ["N", 0.5, 0.3333, 0.2441], ["N", 0.6667, 0.6667, 0.2441], ["N", 0.8333, 1.0, 0.2441], ["N", 0.6667, 0.1667, 0.2441], ["N", 0.8333, 0.5, 0.2441], ["N", 0.0, 0.8333, 0.2441], ["N", 1.0, 0.3333, 0.2441], ["H", 0.3333, 1.0, 0.2667], ["H", 0.1667, 0.1667, 0.2667], ["H", 0.3333, 0.5, 0.2667], ["H", 0.5, 0.8333, 0.2667], ["H", 0.6667, 0.6667, 0.2667], ["H", 0.6667, 0.1667, 0.2667], ["H", 0.8333, 0.5, 0.2667], ["H", 0.0, 0.8333, 0.2667], ["H", 1.0, 0.3333, 0.2667], ["N", 0.5525, 0.6607, 0.8357], ["N", 0.9953, 0.1787, 0.8443], ["Tb", 0.7922, 0.4239, 0.8169], ["Zr", 0.4955, 0.3313, 0.6821], ["N", 0.3049, 0.7768, 0.8501], ["Tb", 0.9077, 0.2776, 0.8789], ["O", 0.1726, 0.3579, 0.9633], ["Zr", 0.237, 0.9728, 0.7503], ["O", 0.6233, 0.4513, 0.8384], ["O", 0.8966, 0.7982, 0.7756], ["O", 0.4257, 0.0768, 0.8434], ["Zr", 0.9428, 0.3807, 0.7543], ["N", 0.4091, 0.5637, 0.7223], ["O", 0.1458, 0.8208, 0.6661], ["O", 0.1298, 0.5019, 0.7355], ["N", 0.8748, 0.6618, 0.9542], ["O", 0.9994, 0.5074, 0.6634], ["N", 0.973, 0.964, 0.6636], ["N", 0.5242, 0.0108, 0.9546], ["Zr", 0.849, 0.1493, 0.8111], ["O", 0.3799, 0.3192, 0.7765], ["N", 0.6928, 0.1876, 0.901], ["N", 0.8775, 0.1717, 0.9563], ["O", 0.7535, 0.229, 0.7809], ["N", 0.4857, 0.5148, 0.9574], ["Tb", 0.2414, 0.388, 0.7531], ["O", 0.1367, 0.9808, 0.8406], ["Tb", 0.7875, 0.6023, 0.7514], ["Zr", 0.3773, 0.378, 0.8799], ["Zr", 0.2574, 0.9334, 0.8711], ["O", 0.7438, 0.5224, 0.9017], ["O", 0.9108, 0.0943, 0.9022], ["N", 0.3275, 0.3236, 0.8358], ["Tb", 0.3122, 0.139, 0.812], ["O", 0.6434, 0.9421, 0.7229], ["O", 0.8231, 0.6344, 0.6621], ["O", 0.513, 0.9936, 0.6614], ["Zr", 0.84, 0.4817, 0.9307], ["Zr", 0.1684, 0.3779, 0.8288], ["O", 0.0389, 0.0118, 0.9582], ["O", 0.841, 0.3255, 0.7152], ["Zr", 0.9514, 0.992, 0.7524], ["Zr", 0.1437, 0.5999, 0.8741], ["O", 0.317, 0.6719, 0.9079], ["Tb", 0.3453, 0.9965, 0.6841], ["Tb", 0.6807, 0.6679, 0.9327], ["O", 0.1853, 0.3476, 0.665], ["N", 0.5017, 0.8231, 0.7742], ["Zr", 0.0498, 0.1809, 0.9376], ["Zr", 0.5792, 0.0544, 0.864], ["Zr", 0.3282, 0.5159, 0.9376], ["Zr", 0.7095, 0.0124, 0.9312], ["Zr", 0.9753, 0.9987, 0.8679], ["Zr", 0.9315, 0.8053, 0.689], ["Zr", 0.6099, 0.0274, 0.7604], ["Zr", 0.3557, 0.5277, 0.6789], ["Tb", 0.3041, 0.7257, 0.7991], ["O", 0.5679, 0.1307, 0.7273], ["Zr", 0.4524, 0.7074, 0.869], ["N", 0.6868, 0.8504, 0.9552], ["Tb", 0.7465, 0.6526, 0.8618], ["O", 0.2746, 0.853, 0.7234], ["O", 0.1228, 0.0388, 0.7793], ["N", 0.4105, 0.9937, 0.9004], ["O", 0.784, 0.7879, 0.7231], ["O", 0.0298, 0.3093, 0.7873], ["O", 0.1316, 0.0119, 0.8975], ["O", 0.6439, 0.4281, 0.7184], ["N", 0.3233, 0.165, 0.6626], ["O", 0.643, 0.4259, 0.7821], ["O", 0.7551, 0.2301, 0.842], ["Tb", 0.1339, 0.1483, 0.6887], ["O", 0.9173, 0.6451, 0.8348], ["O", 0.654, 0.9739, 0.8289], ["O", 0.0544, 0.1854, 0.7328], ["O", 0.1816, 0.8307, 0.7875], ["O", 0.4258, 0.0841, 0.7758], ["O", 0.5084, 0.5807, 0.8967], ["O", 0.4486, 0.2728, 0.9017], ["O", 0.6783, 0.337, 0.957], ["O", 0.5985, 0.8977, 0.8889], ["O", 0.1235, 0.7627, 0.8986], ["O", 0.9937, 0.4682, 0.9072], ["Zr", 0.0412, 0.8523, 0.9296], ["O", 0.0741, 0.9457, 0.721], ["Zr", 0.6824, 0.8233, 0.807], ["Zr", 0.3407, 0.8393, 0.935], ["N", 0.3468, 0.1783, 0.7217], ["O", 0.9192, 0.5228, 0.775], ["O", 0.3183, 0.6748, 0.6629], ["O", 0.2194, 0.3273, 0.9101], ["N", 0.262, 0.5042, 0.8645], ["Zr", 0.8243, 0.4613, 0.6859], ["Tb", 0.6993, 0.1167, 0.6892], ["Tb", 0.1517, 0.6546, 0.6986], ["O", 0.8609, 0.8155, 0.898], ["O", 0.8598, 0.1586, 0.6604], ["O", 0.3233, 0.6711, 0.9627], ["N", 0.8545, 0.861, 0.8344], ["N", 0.1913, 0.8577, 0.9572], ["N", 0.5066, 0.5029, 0.6619], ["Zr", 0.5739, 0.7418, 0.7391], ["O", 0.2978, 0.5158, 0.7954], ["Zr", 0.0083, 0.8212, 0.811], ["O", 0.9454, 0.6337, 0.7143], ["Zr", 0.535, 0.1785, 0.9245], ["Zr", 0.5166, 0.2678, 0.7493], ["Zr", 0.5044, 0.4798, 0.8075], ["N", 0.7983, 0.0039, 0.7764], ["N", 0.6533, 0.3074, 0.6636], ["O", 0.019, 0.4563, 0.8426], ["O", 0.6177, 0.6514, 0.7751]]}, "structure_after_r2scan": {"lattice_angstrom": [[9.567, 5.524, 0.0], [-9.567, 5.524, 0.0], [0.0, 0.0, 45.174]], "sites_fractional": [["Ga", 0.9965, 0.4953, 0.6226], ["Ga", 0.157, 0.826, 0.6241], ["Ga", 0.9931, 0.9917, 0.6228], ["Ga", 0.163, 0.3301, 0.6215], ["Ga", 0.3266, 0.6666, 0.6201], ["Ga", 0.326, 0.1604, 0.6219], ["Ga", 0.4996, 0.4967, 0.6203], ["Ga", 0.6665, 0.8312, 0.6134], ["Ga", 0.4988, 0.9979, 0.6206], ["Ga", 0.662, 0.3239, 0.6216], ["Ga", 0.8303, 0.659, 0.6214], ["Ga", 0.8353, 0.1632, 0.6214], ["N", 0.16, 0.6638, 0.6074], ["N", 0.3269, 0.9913, 0.6078], ["N", 0.1593, 0.1622, 0.6073], ["N", 0.3308, 0.4993, 0.6072], ["N", 0.4972, 0.8292, 0.6065], ["N", 0.4966, 0.3281, 0.6065], ["N", 0.6669, 0.6638, 0.6063], ["N", 0.8324, 0.9966, 0.6055], ["N", 0.6664, 0.1611, 0.6064], ["N", 0.8297, 0.493, 0.6072], ["N", 0.9955, 0.8264, 0.6072], ["N", 0.9997, 0.333, 0.6072], ["Ga", 0.1645, 0.6667, 0.5642], ["Ga", 0.3315, 0.9986, 0.5645], ["Ga", 0.1658, 0.1663, 0.5643], ["Ga", 0.3325, 0.4995, 0.5639], ["Ga", 0.4983, 0.8333, 0.5628], ["Ga", 0.4996, 0.3319, 0.5639], ["Ga", 0.6674, 0.6648, 0.5628], ["Ga", 0.8356, 0.0018, 0.5628], ["Ga", 0.667, 0.1666, 0.5638], ["Ga", 0.833, 0.4987, 0.5642], ["Ga", 0.0002, 0.8328, 0.5643], ["Ga", 0.0004, 0.3341, 0.5641], ["N", 0.0, 0.5, 0.5494], ["N", 0.1667, 0.8333, 0.5494], ["N", 0.0, 0.0, 0.5494], ["N", 0.1667, 0.3333, 0.5494], ["N", 0.3333, 0.6667, 0.5494], ["N", 0.3333, 0.1667, 0.5494], ["N", 0.5, 0.5, 0.5494], ["N", 0.6667, 0.8333, 0.5494], ["N", 0.5, 0.0, 0.5494], ["N", 0.6667, 0.3333, 0.5494], ["N", 0.8333, 0.6667, 0.5494], ["N", 0.8333, 0.1667, 0.5494], ["Ga", 0.0, 0.5, 0.5061], ["Ga", 0.1667, 0.8333, 0.5061], ["Ga", 0.0, 0.0, 0.5061], ["Ga", 0.1667, 0.3333, 0.5061], ["Ga", 0.3333, 0.6667, 0.5061], ["Ga", 0.3333, 0.1667, 0.5061], ["Ga", 0.5, 0.5, 0.5061], ["Ga", 0.6667, 0.8333, 0.5061], ["Ga", 0.5, 0.0, 0.5061], ["Ga", 0.6667, 0.3333, 0.5061], ["Ga", 0.8333, 0.6667, 0.5061], ["Ga", 0.8333, 0.1667, 0.5061], ["N", 0.1667, 0.6667, 0.4919], ["N", 0.3333, 1.0, 0.4919], ["N", 0.1667, 0.1667, 0.4919], ["N", 0.3333, 0.5, 0.4919], ["N", 0.5, 0.8333, 0.4919], ["N", 0.5, 0.3333, 0.4919], ["N", 0.6667, 0.6667, 0.4919], ["N", 0.8333, 1.0, 0.4919], ["N", 0.6667, 0.1667, 0.4919], ["N", 0.8333, 0.5, 0.4919], ["N", 0.0, 0.8333, 0.4919], ["N", 1.0, 0.3333, 0.4919], ["Ga", 0.1667, 0.6667, 0.4486], ["Ga", 0.3333, 1.0, 0.4486], ["Ga", 0.1667, 0.1667, 0.4486], ["Ga", 0.3333, 0.5, 0.4486], ["Ga", 0.5, 0.8333, 0.4486], ["Ga", 0.5, 0.3333, 0.4486], ["Ga", 0.6667, 0.6667, 0.4486], ["Ga", 0.8333, 1.0, 0.4486], ["Ga", 0.6667, 0.1667, 0.4486], ["Ga", 0.8333, 0.5, 0.4486], ["Ga", 0.0, 0.8333, 0.4486], ["Ga", 1.0, 0.3333, 0.4486], ["N", 0.0, 0.5, 0.4345], ["N", 0.1667, 0.8333, 0.4345], ["N", 0.0, 0.0, 0.4345], ["N", 0.1667, 0.3333, 0.4345], ["N", 0.3333, 0.6667, 0.4345], ["N", 0.3333, 0.1667, 0.4345], ["N", 0.5, 0.5, 0.4345], ["N", 0.6667, 0.8333, 0.4345], ["N", 0.5, 0.0, 0.4345], ["N", 0.6667, 0.3333, 0.4345], ["N", 0.8333, 0.6667, 0.4345], ["N", 0.8333, 0.1667, 0.4345], ["Ga", 0.0, 0.5, 0.3911], ["Ga", 0.1667, 0.8333, 0.3911], ["Ga", 0.0, 0.0, 0.3911], ["Ga", 0.1667, 0.3333, 0.3911], ["Ga", 0.3333, 0.6667, 0.3911], ["Ga", 0.3333, 0.1667, 0.3911], ["Ga", 0.5, 0.5, 0.3911], ["Ga", 0.6667, 0.8333, 0.3911], ["Ga", 0.5, 0.0, 0.3911], ["Ga", 0.6667, 0.3333, 0.3911], ["Ga", 0.8333, 0.6667, 0.3911], ["Ga", 0.8333, 0.1667, 0.3911], ["N", 0.1667, 0.6667, 0.377], ["N", 0.3333, 1.0, 0.377], ["N", 0.1667, 0.1667, 0.377], ["N", 0.3333, 0.5, 0.377], ["N", 0.5, 0.8333, 0.377], ["N", 0.5, 0.3333, 0.377], ["N", 0.6667, 0.6667, 0.377], ["N", 0.8333, 1.0, 0.377], ["N", 0.6667, 0.1667, 0.377], ["N", 0.8333, 0.5, 0.377], ["N", 0.0, 0.8333, 0.377], ["N", 1.0, 0.3333, 0.377], ["H", 0.3333, 1.0, 0.3544], ["H", 0.1667, 0.1667, 0.3544], ["H", 0.3333, 0.5, 0.3544], ["H", 0.5, 0.8333, 0.3544], ["H", 0.6667, 0.6667, 0.3544], ["H", 0.6667, 0.1667, 0.3544], ["H", 0.8333, 0.5, 0.3544], ["H", 0.0, 0.8333, 0.3544], ["H", 1.0, 0.3333, 0.3544], ["Ga", 0.0039, 0.5019, 0.0082], ["Ga", 0.1694, 0.8373, 0.998], ["Ga", 0.9995, 0.9973, 0.9998], ["Ga", 0.1709, 0.34, 0.0034], ["Ga", 0.3376, 0.67, 0.0028], ["Ga", 0.3354, 0.1669, 0.0073], ["Ga", 0.4998, 0.5038, 0.9976], ["Ga", 0.6699, 0.8353, 0.9967], ["Ga", 0.5079, 0.0016, 0.9967], ["Ga", 0.6677, 0.3299, 0.9987], ["Ga", 0.8407, 0.6678, 0.9965], ["Ga", 0.8388, 0.1667, 0.9969], ["N", 0.1683, 0.6716, 0.0153], ["N", 0.339, 0.0012, 0.0141], ["N", 0.1674, 0.1676, 0.0144], ["N", 0.337, 0.5032, 0.0162], ["N", 0.5053, 0.8371, 0.0143], ["N", 0.5036, 0.336, 0.0134], ["N", 0.6727, 0.6671, 0.0125], ["N", 0.837, 0.0011, 0.0139], ["N", 0.672, 0.1677, 0.0131], ["N", 0.8332, 0.4986, 0.0136], ["N", 0.0026, 0.8336, 0.0138], ["N", 0.0002, 0.3332, 0.0156], ["Ga", 0.1685, 0.6692, 0.0585], ["Ga", 0.3347, 0.9981, 0.0576], ["Ga", 0.1648, 0.1658, 0.0583], ["Ga", 0.335, 0.5011, 0.0583], ["Ga", 0.5026, 0.8352, 0.0569], ["Ga", 0.5024, 0.3362, 0.0575], ["Ga", 0.668, 0.668, 0.0558], ["Ga", 0.8328, 0.9995, 0.0566], ["Ga", 0.6674, 0.1661, 0.0563], ["Ga", 0.8311, 0.5004, 0.0576], ["Ga", 0.9996, 0.8328, 0.0567], ["Ga", 0.9985, 0.3309, 0.0586], ["N", 0.0, 0.5, 0.0717], ["N", 0.1667, 0.8333, 0.0717], ["N", 0.0, 0.0, 0.0717], ["N", 0.1667, 0.3333, 0.0717], ["N", 0.3333, 0.6667, 0.0717], ["N", 0.3333, 0.1667, 0.0717], ["N", 0.5, 0.5, 0.0717], ["N", 0.6667, 0.8333, 0.0717], ["N", 0.5, 0.0, 0.0717], ["N", 0.6667, 0.3333, 0.0717], ["N", 0.8333, 0.6667, 0.0717], ["N", 0.8333, 0.1667, 0.0717], ["Ga", 0.0, 0.5, 0.115], ["Ga", 0.1667, 0.8333, 0.115], ["Ga", 0.0, 0.0, 0.115], ["Ga", 0.1667, 0.3333, 0.115], ["Ga", 0.3333, 0.6667, 0.115], ["Ga", 0.3333, 0.1667, 0.115], ["Ga", 0.5, 0.5, 0.115], ["Ga", 0.6667, 0.8333, 0.115], ["Ga", 0.5, 0.0, 0.115], ["Ga", 0.6667, 0.3333, 0.115], ["Ga", 0.8333, 0.6667, 0.115], ["Ga", 0.8333, 0.1667, 0.115], ["N", 0.1667, 0.6667, 0.1292], ["N", 0.3333, 1.0, 0.1292], ["N", 0.1667, 0.1667, 0.1292], ["N", 0.3333, 0.5, 0.1292], ["N", 0.5, 0.8333, 0.1292], ["N", 0.5, 0.3333, 0.1292], ["N", 0.6667, 0.6667, 0.1292], ["N", 0.8333, 1.0, 0.1292], ["N", 0.6667, 0.1667, 0.1292], ["N", 0.8333, 0.5, 0.1292], ["N", 0.0, 0.8333, 0.1292], ["N", 1.0, 0.3333, 0.1292], ["Ga", 0.1667, 0.6667, 0.1725], ["Ga", 0.3333, 1.0, 0.1725], ["Ga", 0.1667, 0.1667, 0.1725], ["Ga", 0.3333, 0.5, 0.1725], ["Ga", 0.5, 0.8333, 0.1725], ["Ga", 0.5, 0.3333, 0.1725], ["Ga", 0.6667, 0.6667, 0.1725], ["Ga", 0.8333, 1.0, 0.1725], ["Ga", 0.6667, 0.1667, 0.1725], ["Ga", 0.8333, 0.5, 0.1725], ["Ga", 0.0, 0.8333, 0.1725], ["Ga", 1.0, 0.3333, 0.1725], ["N", 0.0, 0.5, 0.1866], ["N", 0.1667, 0.8333, 0.1866], ["N", 0.0, 0.0, 0.1866], ["N", 0.1667, 0.3333, 0.1866], ["N", 0.3333, 0.6667, 0.1866], ["N", 0.3333, 0.1667, 0.1866], ["N", 0.5, 0.5, 0.1866], ["N", 0.6667, 0.8333, 0.1866], ["N", 0.5, 0.0, 0.1866], ["N", 0.6667, 0.3333, 0.1866], ["N", 0.8333, 0.6667, 0.1866], ["N", 0.8333, 0.1667, 0.1866], ["Ga", 0.0, 0.5, 0.23], ["Ga", 0.1667, 0.8333, 0.23], ["Ga", 0.0, 0.0, 0.23], ["Ga", 0.1667, 0.3333, 0.23], ["Ga", 0.3333, 0.6667, 0.23], ["Ga", 0.3333, 0.1667, 0.23], ["Ga", 0.5, 0.5, 0.23], ["Ga", 0.6667, 0.8333, 0.23], ["Ga", 0.5, 0.0, 0.23], ["Ga", 0.6667, 0.3333, 0.23], ["Ga", 0.8333, 0.6667, 0.23], ["Ga", 0.8333, 0.1667, 0.23], ["N", 0.1667, 0.6667, 0.2441], ["N", 0.3333, 1.0, 0.2441], ["N", 0.1667, 0.1667, 0.2441], ["N", 0.3333, 0.5, 0.2441], ["N", 0.5, 0.8333, 0.2441], ["N", 0.5, 0.3333, 0.2441], ["N", 0.6667, 0.6667, 0.2441], ["N", 0.8333, 1.0, 0.2441], ["N", 0.6667, 0.1667, 0.2441], ["N", 0.8333, 0.5, 0.2441], ["N", 0.0, 0.8333, 0.2441], ["N", 1.0, 0.3333, 0.2441], ["H", 0.3333, 1.0, 0.2667], ["H", 0.1667, 0.1667, 0.2667], ["H", 0.3333, 0.5, 0.2667], ["H", 0.5, 0.8333, 0.2667], ["H", 0.6667, 0.6667, 0.2667], ["H", 0.6667, 0.1667, 0.2667], ["H", 0.8333, 0.5, 0.2667], ["H", 0.0, 0.8333, 0.2667], ["H", 1.0, 0.3333, 0.2667], ["N", 0.5267, 0.6542, 0.8334], ["N", 0.9688, 0.1658, 0.8442], ["Tb", 0.7483, 0.4051, 0.8167], ["Zr", 0.4889, 0.3305, 0.6809], ["N", 0.2965, 0.7746, 0.852], ["Tb", 0.8883, 0.2712, 0.8789], ["O", 0.1617, 0.3508, 0.9632], ["Zr", 0.1982, 0.9151, 0.7552], ["O", 0.5808, 0.4353, 0.8394], ["O", 0.852, 0.7803, 0.7798], ["O", 0.4061, 0.0657, 0.8428], ["Zr", 0.9155, 0.3693, 0.7557], ["N", 0.3784, 0.585, 0.7209], ["O", 0.141, 0.8108, 0.6663], ["O", 0.1007, 0.4843, 0.7373], ["N", 0.8636, 0.6578, 0.9545], ["O", 0.9911, 0.4981, 0.6641], ["N", 0.9714, 0.9577, 0.6632], ["N", 0.5133, 0.0063, 0.9548], ["Zr", 0.8201, 0.1348, 0.8109], ["O", 0.343, 0.2967, 0.7778], ["N", 0.6755, 0.1801, 0.9009], ["N", 0.8677, 0.1685, 0.956], ["O", 0.715, 0.2098, 0.7801], ["N", 0.4733, 0.5057, 0.9573], ["Tb", 0.226, 0.3764, 0.7497], ["O", 0.1116, 0.9621, 0.8417], ["Tb", 0.7625, 0.5939, 0.751], ["Zr", 0.3642, 0.3713, 0.8784], ["Zr", 0.2426, 0.9263, 0.8714], ["O", 0.7281, 0.5124, 0.9023], ["O", 0.8949, 0.0892, 0.9026], ["N", 0.2951, 0.3063, 0.8361], ["Tb", 0.2831, 0.1238, 0.8122], ["O", 0.6201, 0.9496, 0.7234], ["O", 0.8234, 0.6343, 0.6623], ["O", 0.4999, 0.9868, 0.661], ["Zr", 0.8279, 0.4766, 0.9312], ["Zr", 0.1403, 0.3634, 0.8289], ["O", 0.0297, 0.0087, 0.9585], ["O", 0.819, 0.3135, 0.716], ["Zr", 0.9298, 0.9756, 0.7521], ["Zr", 0.1315, 0.5915, 0.8754], ["O", 0.3034, 0.6626, 0.9085], ["Tb", 0.3364, 0.987, 0.6861], ["Tb", 0.6698, 0.6638, 0.9332], ["O", 0.1781, 0.3466, 0.6635], ["N", 0.4758, 0.8255, 0.7737], ["Zr", 0.0395, 0.1751, 0.9367], ["Zr", 0.56, 0.042, 0.8637], ["Zr", 0.3158, 0.5075, 0.9374], ["Zr", 0.6968, 0.0081, 0.9313], ["Zr", 0.9559, 0.9902, 0.8686], ["Zr", 0.9356, 0.8044, 0.6894], ["Zr", 0.5659, 0.0269, 0.7584], ["Zr", 0.35, 0.5229, 0.6783], ["Tb", 0.2911, 0.7042, 0.802], ["O", 0.5126, 0.1224, 0.7225], ["Zr", 0.4394, 0.7026, 0.869], ["N", 0.6766, 0.8479, 0.9557], ["Tb", 0.7157, 0.6385, 0.863], ["O", 0.2662, 0.8346, 0.7249], ["O", 0.0947, 0.0014, 0.7806], ["N", 0.3952, 0.9868, 0.901], ["O", 0.7891, 0.7991, 0.7235], ["O", 0.9984, 0.3011, 0.7891], ["O", 0.1144, 0.0104, 0.8987], ["O", 0.6344, 0.4251, 0.7179], ["N", 0.3166, 0.1561, 0.663], ["O", 0.6062, 0.4172, 0.7813], ["O", 0.7305, 0.2199, 0.8419], ["Tb", 0.1236, 0.1508, 0.6886], ["O", 0.8772, 0.6213, 0.8355], ["O", 0.6358, 0.9595, 0.8299], ["O", 0.0336, 0.1693, 0.7336], ["O", 0.1439, 0.7849, 0.7897], ["O", 0.3862, 0.0665, 0.7723], ["O", 0.5024, 0.5773, 0.8954], ["O", 0.4285, 0.2625, 0.9013], ["O", 0.6674, 0.3314, 0.9573], ["O", 0.5841, 0.8913, 0.8902], ["O", 0.1059, 0.7565, 0.8983], ["O", 0.9803, 0.4615, 0.9081], ["Zr", 0.0292, 0.8479, 0.9293], ["O", 0.0834, 0.9445, 0.7212], ["Zr", 0.6726, 0.8135, 0.8057], ["Zr", 0.331, 0.8333, 0.9354], ["N", 0.3395, 0.2632, 0.718], ["O", 0.8812, 0.5065, 0.7756], ["O", 0.3133, 0.6672, 0.6614], ["O", 0.2067, 0.3243, 0.9097], ["N", 0.2502, 0.4998, 0.8635], ["Zr", 0.8177, 0.46, 0.6867], ["Tb", 0.689, 0.1188, 0.6883], ["Tb", 0.1499, 0.6381, 0.7], ["O", 0.8469, 0.8085, 0.899], ["O", 0.8508, 0.1476, 0.6604], ["O", 0.3138, 0.6643, 0.9631], ["N", 0.832, 0.8473, 0.8365], ["N", 0.1801, 0.8506, 0.957], ["N", 0.5077, 0.5063, 0.6617], ["Zr", 0.5489, 0.7475, 0.7393], ["O", 0.2783, 0.4962, 0.7948], ["Zr", 0.9738, 0.8013, 0.8136], ["O", 0.9399, 0.6302, 0.7157], ["Zr", 0.5207, 0.1741, 0.9241], ["Zr", 0.4767, 0.2696, 0.7472], ["Zr", 0.4686, 0.4688, 0.8068], ["N", 0.7827, 0.9926, 0.7767], ["N", 0.654, 0.3061, 0.6635], ["O", 0.0053, 0.4512, 0.8441], ["O", 0.5832, 0.6412, 0.7728]]}, "definitions": "The barrier for holes is the channel's valence edge less the insulator's, and that for electrons is the insulator's conduction edge less the channel's. By our own rule, the glass's valence edge passes over one filled level for every 20 anions, which in oxides usually puts it 0.2 to 0.7 eV under the highest, and with nitrogen can put it further. Its conduction edge passes over up to as many empty levels that are spread over fewer than ten atoms.", "run_times": ["r²SCAN and HSE06 on the channel's crystal in our DFT code (4 atoms): 11 s on 16 vCPUs (Intel Xeon).", "melt, quench and vibrations of the glass with PET-MAD, 6 runs (104 atoms): 950 to 2,452 s each on 4 vCPUs (AMD EPYC, Intel Xeon).", "r²SCAN relaxation of the glass in our DFT code, 6 runs (104 atoms): 318 to 1,176 s each on 16 vCPUs (Intel Xeon).", "levels of the glass in our DFT code, once with HSE06 and twice with dielectric-dependent PBE0, 6 runs (104 atoms): 382 to 788 s each on 16 vCPUs (Intel Xeon).", "melt and quench of the insulator on the channel with PET-MAD, 10 runs (280 atoms): 781 to 2,419 s each on 16 vCPUs (AMD EPYC, Intel Xeon).", "r²SCAN relaxation of the stack in our DFT code, 10 runs (370 atoms): 454 to 1,360 s each on 16 vCPUs (Intel Xeon)."]}